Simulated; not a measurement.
{"formula": "BaGd2O4", "space_group": "Pnma", "property": "orbital make-up of the electronic states", "method": {"name": "r²SCAN, with Löwdin's projections of the states", "program": "our DFT code", "known_error": "In our tests on 61 crystals, our DFT code and VASP agreed within 0.05 eV on a centre and 1 point on a share nine times in ten, but another choice of orbitals often changes a share by 10 to 60% of itself, and typically moves a centre by 0.1 eV, or by 0.3 for an early metal's d and 0.7 for a metal's p."}, "notes": ["Our DFT code projects the states on free atoms' orbitals, made orthogonal by Löwdin's method, and our own script averages over energy, so counts and shares are approximate.", "A shell's centre is the mean energy of the middle 80% of its filled states, over all its element's atoms, and its marks are the means around their 10% and 90% points. Its count includes its share of the bonds, so a formally empty shell has one too.", "What a shell has below the lowest energy that is counted, as in the 2s bands of N, O and F, is left out, so its count can be short.", "r²SCAN puts Gd's filled 4f states about 3 eV too high, and its empty ones too low.", "Energies are from the valence-band top, and states are counted down to −12 eV, or −17 for Ba 5p. A shell may have gaps between its marks, so its centre is a mean and needn't be a level. Weight in a distant band can pull a mark far out, and the centre too.", "The shares of the highest filled and the lowest empty state are means over any states that are degenerate with them. Those within 0.3 eV can differ, since a flatter band nearby can outweigh that state.", "The rest of the states lies in shells that aren't named, such as most elements' outer s, or in no orbital, as between the atoms. Most metals' empty p shells aren't projected on, so their neighbours' counts and shares take in part of that weight.", "The empty d shell of Ba is projected on for the shares, and not for the counts.", "The d shells of Ba and Gd are wide enough to take in part of the neighbours' states, so their weight in the filled states can be too high.", "These states are calculated without spin–orbit coupling, which would split Ba 5p and Gd 4f.", "The remaining notes are on the crystal's structure and ground state.", "The gap in r²SCAN is typically 20 to 30% too narrow, by our tests.", "r²SCAN can choose the wrong magnetic order, or give one to a crystal that really has none."], "structure": {"cell": {"a": 10.5, "b": 3.514, "c": 12.259}, "sites": [["Ba", "4c", 0.2475, 0.25, 0.1483], ["Gd", "4c", 0.076, 0.25, 0.3887], ["Gd", "4c", 0.0773, 0.25, 0.8897], ["O", "4c", 0.071, 0.25, 0.575], ["O", "4c", 0.2897, 0.25, 0.8361], ["O", "4c", 0.3816, 0.25, 0.5187], ["O", "4c", 0.4826, 0.25, 0.2829]], "relaxed_in": "r²SCAN", "starting_structure": "a calculated one from the Materials Project"}, "values": {"filled_shells": {"Ba 5p": {"electrons_per_atom": 5.9, "centre_eV": -10.83, "lower_mark_eV": -11.3, "upper_mark_eV": -9.7}, "Gd 5d": {"electrons_per_atom": 1.3, "centre_eV": -1.95, "lower_mark_eV": -3.1, "upper_mark_eV": -0.9}, "Gd 4f": {"electrons_per_atom": 7.1, "centre_eV": -2.04, "lower_mark_eV": -2.4, "upper_mark_eV": -1.2}, "O 2p": {"electrons_per_atom": 5.0, "centre_eV": -1.4, "lower_mark_eV": -2.5, "upper_mark_eV": -0.3}}, "shares_within_0.3_eV_of_the_valence_band_top_percent": {"O 2p": 81, "Gd 4f": 13, "Gd 5d": 2, "Ba 5d": 1, "the rest": 3}, "shares_within_0.3_eV_of_the_conduction_band_bottom_percent": {"Ba 5d": 50, "Gd 5d": 36, "O 2p": 7, "Gd 4f": 3, "the rest": 4}, "shares_of_the_highest_filled_state_percent": {"O 2p": 84, "Gd 4f": 12, "Gd 5d": 1, "the rest": 3}, "shares_of_the_lowest_empty_state_percent": {"Ba 5d": 53, "Gd 5d": 36, "O 2p": 6, "Gd 4f": 1, "the rest": 4}}, "ground_state": {"method": "r²SCAN", "program": "our DFT code", "energy_above_hull_meV_per_atom": 0, "magnetic_order": "antiferromagnetic"}, "notes_on_the_results": {"notes": ["The highest energy at which Ba 5p holds most of the states is −10.16 eV, and the next band begins 7.20 eV above that.", "The remaining notes are on the crystal's structure and ground state.", "An estimate puts this formula's other structure higher. It rests on a stored DFT result in our DFT code's r²SCAN."]}, "run_times": {"this_property": ["Our DFT code, r²SCAN single point with density of states, 2 runs (28 atoms, 63 k-points, 480-point k-mesh for the density of states, spin-polarised): 7.9 to 9.6 min each on 16 vCPUs (AMD EPYC).", "Of these, the runs added for the analysis of the shells used 2.6 vCPU-hours.", "Of these, the runs added for the analysis of the band edges used 2.1 vCPU-hours."]}}